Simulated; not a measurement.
{"formula": "MoMnGaC", "space_group": "P-6m2", "property": "orbital make-up of the electronic states", "method": {"name": "r²SCAN, with Löwdin's projections of the states", "program": "our DFT code", "known_error": "In our tests on 61 crystals, our DFT code and VASP agreed within 0.05 eV on a centre and 1 point on a share nine times in ten, but another choice of orbitals often changes a share by 10 to 60% of itself, and typically moves a centre by 0.1 eV, or by 0.3 for an early metal's d and 0.7 for a metal's p."}, "notes": ["Our DFT code projects the states on free atoms' orbitals, made orthogonal by Löwdin's method, and our own script averages over energy, so counts and shares are approximate.", "A shell's centre is the mean energy of the middle 80% of its filled states, over all its element's atoms, and its marks are the means around their 10% and 90% points. Its count includes its share of the bonds, so a formally empty shell has one too.", "Energies are from the Fermi level, and states are counted down to −12 eV, or −17 for Mo 4d, Ga 4s, Ga 4p and C 2p. A shell may have gaps between its marks, so its centre is a mean and needn't be a level. Weight in a distant band can pull a mark far out, and the centre too.", "Densities of states are of both spins, and are converged to about 5%, except beside narrow peaks and in dips. Those at the Fermi level are averaged over about 0.1 eV, so beside a steep edge they take in its tail.", "The rest of the states lies in shells that aren't named, such as most elements' outer s, or in no orbital, as between the atoms. Most metals' empty p shells aren't projected on, so their neighbours' counts and shares take in part of that weight.", "The remaining notes are on the crystal's structure and ground state.", "r²SCAN can give a metal moments that are too large, or that the real one lacks, and can choose the wrong order."], "values": {"filled_shells": {"Mo 4d": {"electrons_per_atom": 5.2, "centre_eV": -3.68, "lower_mark_eV": -8.3, "upper_mark_eV": -0.9}, "Mn 3d": {"electrons_per_atom": 5.6, "centre_eV": -3.12, "lower_mark_eV": -5.8, "upper_mark_eV": -1.0}, "Ga 4s": {"electrons_per_atom": 1.1, "centre_eV": -7.01, "lower_mark_eV": -9.9, "upper_mark_eV": -3.6}, "Ga 4p": {"electrons_per_atom": 2.2, "centre_eV": -3.91, "lower_mark_eV": -8.5, "upper_mark_eV": -1.4}, "C 2p": {"electrons_per_atom": 3.2, "centre_eV": -5.59, "lower_mark_eV": -7.2, "upper_mark_eV": -3.1}}, "states_at_the_fermi_level_per_eV_per_atom": 0.54, "mean_states_per_eV_per_atom_in_ranges_from_the_fermi_level": {"−1.5 to 0 eV": 0.42, "−0.3 to 0 eV": 0.33, "0 to 0.3 eV": 0.82, "0 to 1.5 eV": 0.66}, "shares_at_the_fermi_level_percent": {"Mo 4d": 43, "Mn 3d": 39, "Ga 4p": 7, "C 2p": 5, "Ga 4s": 3, "the rest": 3}, "states_at_the_fermi_level_per_eV_per_atom_of_its_element": {"Mo 4d": 0.94, "Mn 3d": 0.83, "Ga 4s": 0.064, "Ga 4p": 0.14, "C 2p": 0.11}}, "structure": {"cell": {"a": 2.981, "c": 12.835}, "sites": [["Mo", "2g", 0, 0, 0.3323], ["Mn", "2h", "1/3", "2/3", 0.1577], ["Ga", "1a", 0, 0, 0], ["Ga", "1d", "1/3", "2/3", 0.5], ["C", "2i", "2/3", "1/3", 0.2366]], "relaxed_in": "r²SCAN", "starting_structure": "a calculated one from the Open Quantum Materials Database"}, "ground_state": {"method": "r²SCAN", "program": "our DFT code", "energy_above_hull_meV_per_atom": 65, "magnetic_order": "antiferromagnetic"}, "notes_on_the_results": {"notes": ["Within 1.5 eV of the Fermi level the density of states, per eV and atom and averaged over about 0.1 eV, is highest (1.16) at the upper end of that range. Within 1.5 eV of the Fermi level it is lowest (0.22) at −0.65 eV."]}, "run_times": {"this_property": ["Our DFT code, r²SCAN single point with density of states (8 atoms, 588 k-points, 3,125-point k-mesh for the density of states, spin-polarised): 40 s on 16 vCPUs (AMD EPYC)."]}}